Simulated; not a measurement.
{"formula": "LaCo2Ga2", "space_group": "Fmmm", "property": "orbital make-up of the electronic states", "method": {"name": "r²SCAN, with Löwdin's projections of the states", "program": "our DFT code", "known_error": "In our tests on 61 crystals, our DFT code and VASP agreed within 0.05 eV on a centre and 1 point on a share nine times in ten, but another choice of orbitals often changes a share by 10 to 60% of itself, and typically moves a centre by 0.1 eV, or by 0.3 for an early metal's d and 0.7 for a metal's p."}, "notes": ["Our DFT code projects the states on free atoms' orbitals, made orthogonal by Löwdin's method, and our own script averages over energy, so counts and shares are approximate.", "A shell's centre is the mean energy of the middle 80% of its filled states, over all its element's atoms, and its marks are the means around their 10% and 90% points. Its count includes its share of the bonds, so a formally empty shell has one too.", "Energies are from the Fermi level, and states are counted down to −12 eV, or −17 for La 5d, Ga 4s and Ga 4p. A shell may have gaps between its marks, so its centre is a mean and needn't be a level. Weight in a distant band can pull a mark far out, and the centre too.", "Densities of states are of both spins, and are converged to about 5%, except beside narrow peaks and in dips. Those at the Fermi level are averaged over about 0.1 eV, so beside a steep edge they take in its tail.", "The rest of the states lies in shells that aren't named, such as most elements' outer s, or in no orbital, as between the atoms. Most metals' empty p shells aren't projected on, so their neighbours' counts and shares take in part of that weight.", "The d shell of La is wide enough to take in part of the neighbours' states, so its weight in the filled states and at the Fermi level can be too high.", "The f shell of La is empty in the free atom, so its count is mixed in from other states, and its weight in the filled states and at the Fermi level depends much on the projection.", "The remaining notes are on the crystal's structure and ground state.", "r²SCAN puts the magnetic metals Cr, Fe and Co too low in energy beside many of their compounds, so one that has been made can seem unstable, most of all where that element is among its competing phases.", "r²SCAN can give a metal moments that are too large, or that the real one lacks, and can choose the wrong order."], "caution": "The crystal's structure or ground state is in some doubt; see the notes after the results.", "values": {"filled_shells": {"La 5d": {"electrons_per_atom": 2.3, "centre_eV": -2.4, "lower_mark_eV": -6.5, "upper_mark_eV": -0.5}, "La 4f": {"electrons_per_atom": 0.2, "centre_eV": -1.5, "lower_mark_eV": -4.0, "upper_mark_eV": -0.3}, "Co 3d": {"electrons_per_atom": 7.8, "centre_eV": -1.97, "lower_mark_eV": -3.3, "upper_mark_eV": -0.7}, "Ga 4s": {"electrons_per_atom": 1.2, "centre_eV": -6.52, "lower_mark_eV": -8.8, "upper_mark_eV": -2.6}, "Ga 4p": {"electrons_per_atom": 2.3, "centre_eV": -3.02, "lower_mark_eV": -8.6, "upper_mark_eV": -0.6}}, "states_at_the_fermi_level_per_eV_per_atom": 0.43, "mean_states_per_eV_per_atom_in_ranges_from_the_fermi_level": {"−1.5 to 0 eV": 1.13, "−0.3 to 0 eV": 0.56, "0 to 0.3 eV": 0.42, "0 to 1.5 eV": 0.67}, "shares_at_the_fermi_level_percent": {"Co 3d": 43, "Ga 4p": 25, "La 5d": 18, "La 4f": 3, "Ga 4s": 2, "the rest": 9}, "states_at_the_fermi_level_per_eV_per_atom_of_its_element": {"La 5d": 0.4, "La 4f": 0.056, "Co 3d": 0.47, "Ga 4s": 0.025, "Ga 4p": 0.27}}, "structure": {"cell": {"a": 5.622, "b": 6.452, "c": 9.643}, "sites": [["La", "4a", 0, 0, 0], ["Co", "8i", 0, 0, 0.3835], ["Ga", "8f", 0.25, 0.25, 0.25]], "relaxed_in": "r²SCAN", "starting_structure": "a calculated one from the Alexandria database"}, "ground_state": {"method": "r²SCAN", "program": "our DFT code", "energy_above_hull_meV_per_atom": 195, "magnetic_order": "antiferromagnetic"}, "notes_on_the_results": {"notes": ["Within 1.5 eV of the Fermi level the density of states, per eV and atom and averaged over about 0.1 eV, is highest (1.68) at −1.30 eV. Within 1.5 eV of the Fermi level it is lowest (0.41) at +0.15 eV.", "The remaining notes are on the crystal's structure and ground state.", "Another structure of this formula, one from Alexandria in space group I4/mmm, lies 50 meV per atom below the crystal.", "In its magnetic order, a distortion shifts atoms by up to 0.04 Å, which is averaged out in the structure that is given."]}, "run_times": {"this_property": ["Our DFT code, r²SCAN single point with density of states (20 atoms, 7×7×7 k-mesh, 12×12×12 k-mesh for the density of states, spin-polarised): 8.3 min on 16 vCPUs (AMD EPYC)."]}}